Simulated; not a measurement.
{"formula": "Ba4HfO6", "space_group": "R-3c", "property": "core-level binding energy in X-ray photoemission", "of": {"line": "O 1s"}, "method": {"name": "HSE06 without the valence electrons' spin–orbit coupling, with a core electron taken out of one atom in a supercell of 44 atoms, and the valence electrons relaxed (ΔSCF)", "program": "dft", "known_error": "In our tests without moments, this calculation in HSE06 missed 25 measured lines of B to Ti by 0.45 eV on average, mostly on the low side."}, "notes": ["The hole leaves the supercell charged. The DFT code adds 0.56 eV for its periodic images, with the electrons' permittivity of 3.9 to 4.2 that it gives in r²SCAN.", "Counted from the valence band's top, an energy tells as much of that top as of the atom's charge, and a spectrum that is counted from the Fermi level would lie higher.", "The energies are the calculation's own, with no measured line to set their scale. In the supercell, the DFT code's search for a lower state of the electrons was off. Satellites, vibrations and surfaces are left out.", "The remaining notes are on the crystal's structure and ground state.", "The gap in r²SCAN is typically 20 to 30% too narrow, by our tests."], "values": {"binding_energy_from_the_valence_band_top_eV": 526.03, "counted_from": "the valence band's top"}, "structure": {"cell": {"a": 10.391, "c": 12.909}, "sites": [["Ba", "6a", 0, 0, 0.25], ["Ba", "18e", 0.3612, 0, 0.25], ["Hf", "6b", 0, 0, 0], ["O", "36f", 0.0229, 0.1762, 0.4043]], "relaxed_in": "r²SCAN", "starting_structure": "a calculated one from the Alexandria database"}, "ground_state": {"method": "r²SCAN", "program": "dft", "energy_above_hull_meV_per_atom": 58, "magnetic_order": "none"}, "notes_on_the_results": {"notes": ["The same calculation in plain r²SCAN gives 527.44 eV. Part of that difference is the core's own, and alike in all of the element's crystals."]}, "run_times": {"this_property": ["HSE06 single point (22 atoms, 18 k-points): 21 s on 16 vCPUs (AMD EPYC).", "r²SCAN DFPT permittivity and Born charges with their ground state (22 atoms, 3×3×3 k-mesh, further k-points of its own for the field's response): 22 s on 16 vCPUs (AMD EPYC).", "pydefect, image-charge correction: 2 s on 4 vCPUs (Intel Xeon).", "HSE06 ΔSCF core-level binding energy from a ground state and a spin-polarised core-hole run (44 atoms, 9 k-points): 37 min on 16 vCPUs (AMD EPYC).", "r²SCAN single point (22 atoms, 18 k-points): 10 s on 4 vCPUs (AMD EPYC).", "r²SCAN ΔSCF core-level binding energy from a ground state and a spin-polarised core-hole run (44 atoms, 9 k-points): 54 s on 16 vCPUs (AMD EPYC).", "Together these used 10 vCPU-hours."]}}